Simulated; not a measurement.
{"material": "amorphous Zr₀.₆Y₀.₄O₁.₈ on monolayer MoS₂", "family": "amorphous insulators on monolayer channels", "design": {"channel": "MoS2", "host": "Zr", "guest": "Y", "share": 0.4, "nitrogen": 0}, "what": "one periodic stack of amorphous Zr₀.₆Y₀.₄O₁.₈ and monolayer MoS₂, with two interfaces", "formula": "Mo12Y16Zr24H8O76S24", "method": "A stack is periodic, with one perfect trigonal prismatic sheet of 12 formula units between the two faces of a film of the insulator. The film was melted and quenched alone by the learned potential PET-MAD, with every mass set to 25 u, and four hydrogens on each face, which extra anions balance (two H₂O in an oxide). Restraints kept it within 21 Å, the anions apart, and each hydrogen on an anion near its face. That potential, with D3's dispersion, laid the sheet on the film and set the stack's height. Then r²SCAN+rVV10 relaxed its atoms for up to about eight steps at Γ, and r²SCAN at one other k-point lined up the sheet and the film's middle by the potentials at their atoms. The insulator's edges are medians over 6 cells of the glass alone, which PET-MAD quenched and r²SCAN relaxed. They are from PBE0 with 1/ε∞ of exact exchange, in one snapshot of PET-MAD's zero-point and 300 K vibrations. The sheet is cut from the 2H crystal, as r²SCAN+rVV10 relaxes that. Its edges are the free sheet's in HSE06, each moved as spin–orbit coupling moves r²SCAN's. The code is our DFT code, but for the crystal, the spin–orbit shifts and the glass's ε∞, which are VASP's.", "check_against_measurements": {"summary": "This method failed its check, against 20 barriers for holes by photoemission on MoS₂ and WS₂ of one or more layers. A change of insulator was 1.31 eV off (root mean square), where 0.5 was allowed and predicting no change gives 1.28. The values were 1.0 eV off, and the worst, one each of TiO₂ and ZnO, 2.5 eV. Three changes of channel on silica were 0.95 eV off, against 0.57. Six conduction edges by internal photoemission were from 0.4 eV too low to 1.4 eV too high. These figures are from before hydrogen was tethered to the anions in the melt. The channel's gap, which the barrier for electrons subtracts, is unchecked, as are the density, the permittivity and the bonds.", "properties": {}}, "caveats": ["The barriers rest on the dipoles of the film's faces, which the potential and the assumed amount of hydrogen set, and the standard errors leave that out. The potential feels no long-range field, and nothing keeps a film unpolarised. So a stack's barriers are for the film's middle, between faces whose own can differ by 2 eV. An insulator that is grown on a sheet may meet it quite differently, and its screening of the sheet's gap isn't included.", "A stack has a gap if r²SCAN gives it over 0.3 eV at its one k-point. The others are averaged in, and the mean is unsound if they are the majority.", "By our own rule, a cell is partly crystallised if its cations' strongest Bragg peak is over half a perfect crystal's. Glassy ones have 0.15 to 0.4 of it, and some lie between.", "The hybrid's gaps of these glasses can miss those of real films by about 2 eV either way. Silica's is 9.9 eV against a measured 8.9 (Afanas'ev and Stesmans, 2000).", "The quick quench leaves defects in some films, such as molecules of water, or silicon with under four anions."], "against_photoemission": "This very pair wasn't compared. In the check's ZrO₂ on monolayer MoS₂, the barrier for holes is 1.51 eV below one group's measured value. In the check's ZrO₂ on multilayer MoS₂, the barrier for holes is 0.23 eV above one group's measured value. Those two groups' measurements conflict by about 1.7 eV, once the calculated change with thickness is allowed for. This design may miss by another amount.", "this_stack": {"electron_barrier_ev": 2.664, "hole_barrier_ev": 0.943, "r2scan_gap_at_one_k_point_ev": 2.047}, "mean_of_all_stacks": {"electron_barrier_ev": 2.706, "hole_barrier_ev": 0.896, "percent_with_a_gap": 100.0}, "partly_crystallised": false, "strongest_bragg_peak_of_the_cations": 0.344, "closest_pair_across_without_hydrogen": {"atoms": "S–O", "angstrom": 2.84}, "hydrogens_on_no_anion": 0, "oxygens_with_two_or_more_hydrogens": 0, "quench_ps": 13.8, "structure_from_learned_potential": {"lattice_angstrom": [[11.0, 0.0, 0.0], [-5.5, 9.526, 0.0], [0.0, 0.0, 24.745]], "sites_fractional": [["Mo", 0.2053, 0.6777, 0.0548], ["S", 0.8708, 0.3451, 0.9933], ["S", 0.8715, 0.3435, 0.1191], ["Mo", 0.3691, 0.0092, 0.0562], ["S", 0.0361, 0.6758, 0.9926], ["S", 0.0414, 0.6793, 0.1179], ["Mo", 0.2037, 0.1769, 0.0563], ["S", 0.8705, 0.8426, 0.9924], ["S", 0.8729, 0.8455, 0.1174], ["Mo", 0.3691, 0.5092, 0.0552], ["S", 0.0396, 0.1789, 0.9925], ["S", 0.0364, 0.1772, 0.118], ["Mo", 0.5371, 0.8448, 0.0543], ["S", 0.2034, 0.5094, 0.9923], ["S", 0.2037, 0.5114, 0.1181], ["Mo", 0.5363, 0.3442, 0.0578], ["S", 0.2048, 0.0118, 0.993], ["S", 0.2033, 0.0098, 0.1189], ["Mo", 0.7037, 0.6774, 0.056], ["S", 0.3706, 0.3417, 0.9939], ["S", 0.3686, 0.3441, 0.1194], ["Mo", 0.8719, 0.0114, 0.0543], ["S", 0.5371, 0.6765, 0.9927], ["S", 0.5351, 0.678, 0.1173], ["Mo", 0.7054, 0.1776, 0.0559], ["S", 0.3702, 0.8454, 0.992], ["S", 0.372, 0.844, 0.1179], ["Mo", 0.8716, 0.5106, 0.057], ["S", 0.5362, 0.178, 0.9959], ["S", 0.5373, 0.1755, 0.1194], ["Mo", 0.0387, 0.8443, 0.0551], ["S", 0.7039, 0.509, 0.9948], ["S", 0.7048, 0.5132, 0.1203], ["Mo", 0.0374, 0.344, 0.0556], ["S", 0.7045, 0.0126, 0.9914], ["S", 0.7056, 0.0094, 0.1168], ["Zr", 0.8523, 0.7657, 0.3671], ["O", 0.6978, 0.1906, 0.557], ["O", 0.2514, 0.528, 0.5972], ["Zr", 0.3244, 0.3297, 0.7354], ["O", 0.9042, 0.1105, 0.2481], ["Zr", 0.5264, 0.4898, 0.3802], ["Zr", 0.1751, 0.3649, 0.5498], ["Zr", 0.3049, 0.852, 0.4086], ["O", 0.9705, 0.9115, 0.419], ["O", 0.7709, 0.9937, 0.4667], ["O", 0.0794, 0.1173, 0.8071], ["Zr", 0.6283, 0.2218, 0.4891], ["O", 0.0702, 0.2416, 0.6203], ["Y", 0.7084, 0.9102, 0.7248], ["O", 0.605, 0.9785, 0.2274], ["O", 0.9413, 0.6376, 0.72], ["O", 0.0311, 0.6354, 0.5906], ["O", 0.2701, 0.0172, 0.4141], ["O", 0.8797, 0.7537, 0.5146], ["O", 0.6927, 0.7777, 0.217], ["O", 0.2783, 0.7487, 0.2384], ["O", 0.5417, 0.3455, 0.498], ["Y", 0.4595, 0.6855, 0.5077], ["O", 0.5838, 0.6145, 0.5572], ["O", 0.6608, 0.5933, 0.3158], ["O", 0.5198, 0.2035, 0.6395], ["Zr", 0.9445, 0.9857, 0.4883], ["Y", 0.1136, 0.8023, 0.5289], ["O", 0.2276, 0.1463, 0.698], ["O", 0.9954, 0.8635, 0.6533], ["O", 0.8718, 0.3502, 0.6369], ["O", 0.4472, 0.9492, 0.8172], ["O", 0.9787, 0.3345, 0.5402], ["Y", 0.0905, 0.4192, 0.6734], ["O", 0.8244, 0.8116, 0.7622], ["O", 0.8811, 0.841, 0.2885], ["O", 0.5117, 0.3058, 0.3501], ["O", 0.3731, 0.4966, 0.2407], ["O", 0.2128, 0.6507, 0.6895], ["Y", 0.4776, 0.0102, 0.5961], ["O", 0.5324, 0.484, 0.7651], ["O", 0.8836, 0.9741, 0.5724], ["Zr", 0.3297, 0.6076, 0.2912], ["O", 0.2438, 0.9028, 0.6075], ["O", 0.3953, 0.4467, 0.6683], ["Zr", 0.6965, 0.561, 0.4956], ["O", 0.9027, 0.3097, 0.8427], ["O", 0.9121, 0.3404, 0.7365], ["O", 0.6731, 0.0698, 0.6638], ["Y", 0.049, 0.9633, 0.7454], ["O", 0.1391, 0.7116, 0.4548], ["O", 0.989, 0.6932, 0.347], ["O", 0.8273, 0.3812, 0.3305], ["O", 0.9306, 0.0784, 0.7135], ["O", 0.7473, 0.0932, 0.329], ["Zr", 0.1875, 0.3569, 0.4154], ["O", 0.1027, 0.1991, 0.4766], ["Y", 0.1379, 0.0797, 0.6163], ["Zr", 0.969, 0.1995, 0.7799], ["O", 0.5233, 0.1405, 0.2677], ["Zr", 0.5695, 0.3982, 0.8313], ["O", 0.271, 0.4897, 0.4831], ["Y", 0.9672, 0.2826, 0.314], ["Zr", 0.09, 0.6798, 0.2787], ["O", 0.5092, 0.797, 0.2973], ["O", 0.7222, 0.8562, 0.3621], ["O", 0.4798, 0.9964, 0.3575], ["O", 0.1264, 0.2237, 0.3475], ["Zr", 0.6253, 0.1174, 0.8219], ["Zr", 0.885, 0.4451, 0.5655], ["O", 0.5618, 0.6034, 0.45], ["O", 0.8154, 0.4391, 0.4857], ["O", 0.6818, 0.4491, 0.6806], ["O", 0.6075, 0.2512, 0.8781], ["O", 0.3031, 0.2721, 0.5667], ["O", 0.1673, 0.3665, 0.7475], ["Zr", 0.6337, 0.2193, 0.3349], ["O", 0.1251, 0.0009, 0.5288], ["O", 0.6658, 0.7175, 0.672], ["O", 0.2229, 0.9442, 0.2852], ["O", 0.3604, 0.2477, 0.8102], ["Y", 0.2755, 0.144, 0.3478], ["Y", 0.4345, 0.6668, 0.6505], ["O", 0.4762, 0.7888, 0.7269], ["Zr", 0.428, 0.9291, 0.2774], ["Y", 0.5198, 0.3961, 0.6109], ["O", 0.3588, 0.5177, 0.36], ["O", 0.4888, 0.8177, 0.5825], ["O", 0.2593, 0.7418, 0.3412], ["Zr", 0.6924, 0.2695, 0.6879], ["O", 0.7528, 0.0512, 0.796], ["O", 0.5415, 0.497, 0.889], ["O", 0.6756, 0.177, 0.4181], ["Y", 0.7985, 0.755, 0.6009], ["Zr", 0.1094, 0.7558, 0.6649], ["O", 0.1086, 0.5033, 0.2836], ["O", 0.2085, 0.8811, 0.7312], ["O", 0.174, 0.6485, 0.8097], ["Zr", 0.6542, 0.9724, 0.4019], ["Zr", 0.7643, 0.6635, 0.2458], ["O", 0.4677, 0.8365, 0.4425], ["Y", 0.9587, 0.5134, 0.791], ["Zr", 0.74, 0.6133, 0.7348], ["Y", 0.9374, 0.5191, 0.4058], ["O", 0.6172, 0.2394, 0.7669], ["Zr", 0.3144, 0.7935, 0.7654], ["Y", 0.311, 0.1716, 0.4874], ["O", 0.7404, 0.5119, 0.5757], ["O", 0.3481, 0.3086, 0.4162], ["O", 0.7559, 0.5753, 0.4118], ["Y", 0.843, 0.1392, 0.6007], ["Zr", 0.7296, 0.918, 0.278], ["O", 0.4337, 0.0604, 0.511], ["O", 0.7698, 0.528, 0.8077], ["O", 0.0328, 0.3897, 0.395], ["O", 0.9336, 0.6472, 0.2298], ["H", 0.6482, 0.0755, 0.2169], ["H", 0.3663, 0.4731, 0.2031], ["H", 0.2055, 0.9707, 0.25], ["H", 0.9545, 0.1095, 0.2164], ["H", 0.5458, 0.5726, 0.9097], ["H", 0.9229, 0.3141, 0.8807], ["H", 0.2665, 0.1894, 0.8256], ["H", 0.5851, 0.235, 0.9165]]}, "structure_after_r2scan": {"lattice_angstrom": [[11.0, 0.0, 0.0], [-5.5, 9.526, 0.0], [0.0, 0.0, 24.745]], "sites_fractional": [["Mo", 0.2218, 0.6524, 0.0565], ["S", 0.8874, 0.3197, 0.9945], ["S", 0.8889, 0.3189, 0.1211], ["Mo", 0.387, 0.9842, 0.0582], ["S", 0.0535, 0.6511, 0.994], ["S", 0.0574, 0.6527, 0.1203], ["Mo", 0.2213, 0.1516, 0.0578], ["S", 0.8878, 0.8178, 0.9939], ["S", 0.8887, 0.8192, 0.1201], ["Mo", 0.3867, 0.4845, 0.0562], ["S", 0.0557, 0.1524, 0.9941], ["S", 0.0539, 0.152, 0.1202], ["Mo", 0.5548, 0.82, 0.057], ["S", 0.2203, 0.4848, 0.9932], ["S", 0.2209, 0.4858, 0.1196], ["Mo", 0.5543, 0.3197, 0.0584], ["S", 0.2215, 0.9852, 0.9947], ["S", 0.22, 0.9841, 0.1213], ["Mo", 0.7207, 0.6525, 0.0574], ["S", 0.3876, 0.3166, 0.9944], ["S", 0.3868, 0.3196, 0.1209], ["Mo", 0.8881, 0.9852, 0.0566], ["S", 0.5547, 0.6537, 0.9943], ["S", 0.5513, 0.6509, 0.1193], ["Mo", 0.7223, 0.1522, 0.0578], ["S", 0.3882, 0.8203, 0.9938], ["S", 0.3883, 0.8175, 0.1204], ["Mo", 0.8883, 0.4862, 0.0583], ["S", 0.5538, 0.1516, 0.9964], ["S", 0.5549, 0.1519, 0.121], ["Mo", 0.0547, 0.8179, 0.0573], ["S", 0.7213, 0.4854, 0.9952], ["S", 0.721, 0.4874, 0.1218], ["Mo", 0.0543, 0.319, 0.057], ["S", 0.7219, 0.9868, 0.9936], ["S", 0.7227, 0.9846, 0.1198], ["Zr", 0.848, 0.774, 0.3676], ["O", 0.694, 0.2026, 0.5564], ["O", 0.2478, 0.5365, 0.5956], ["Zr", 0.3184, 0.3368, 0.7351], ["O", 0.9022, 0.117, 0.2484], ["Zr", 0.5225, 0.4973, 0.3803], ["Zr", 0.1696, 0.3722, 0.5486], ["Zr", 0.299, 0.8588, 0.4077], ["O", 0.9666, 0.9202, 0.4189], ["O", 0.7654, 0.0013, 0.4668], ["O", 0.0727, 0.1238, 0.8066], ["Zr", 0.623, 0.2309, 0.4884], ["O", 0.0634, 0.25, 0.619], ["Y", 0.7033, 0.9177, 0.723], ["O", 0.6015, 0.9871, 0.2256], ["O", 0.9362, 0.6464, 0.7198], ["O", 0.022, 0.6448, 0.5902], ["O", 0.2656, 0.0244, 0.4142], ["O", 0.8742, 0.7622, 0.5139], ["O", 0.6909, 0.786, 0.2164], ["O", 0.273, 0.759, 0.2376], ["O", 0.5359, 0.3544, 0.498], ["Y", 0.4543, 0.6938, 0.5075], ["O", 0.5785, 0.6229, 0.5574], ["O", 0.6555, 0.6016, 0.3155], ["O", 0.5163, 0.2126, 0.6387], ["Zr", 0.9396, 0.9933, 0.4885], ["Y", 0.1083, 0.8105, 0.5282], ["O", 0.2218, 0.1544, 0.6974], ["O", 0.9912, 0.8723, 0.6534], ["O", 0.8671, 0.3585, 0.6364], ["O", 0.4443, 0.9546, 0.8163], ["O", 0.9744, 0.345, 0.5393], ["Y", 0.0863, 0.427, 0.6722], ["O", 0.8183, 0.8191, 0.7616], ["O", 0.8774, 0.8506, 0.2889], ["O", 0.5076, 0.3132, 0.3498], ["O", 0.3712, 0.5051, 0.2409], ["O", 0.2066, 0.658, 0.6885], ["Y", 0.4722, 0.0185, 0.5956], ["O", 0.5271, 0.4913, 0.7658], ["O", 0.8787, 0.9807, 0.5727], ["Zr", 0.3255, 0.6152, 0.292], ["O", 0.239, 0.91, 0.6068], ["O", 0.3893, 0.4541, 0.6683], ["Zr", 0.6904, 0.5693, 0.4955], ["O", 0.8947, 0.3133, 0.8415], ["O", 0.9063, 0.3474, 0.7354], ["O", 0.6683, 0.0789, 0.663], ["Y", 0.0433, 0.9698, 0.7448], ["O", 0.1339, 0.7188, 0.454], ["O", 0.9834, 0.7004, 0.3465], ["O", 0.8225, 0.3879, 0.33], ["O", 0.9267, 0.0859, 0.7121], ["O", 0.7412, 0.0997, 0.3284], ["Zr", 0.1836, 0.3656, 0.4148], ["O", 0.0975, 0.2074, 0.4765], ["Y", 0.1295, 0.0881, 0.6161], ["Zr", 0.9633, 0.2062, 0.7785], ["O", 0.52, 0.1488, 0.2664], ["Zr", 0.5647, 0.4004, 0.8296], ["O", 0.2668, 0.4976, 0.4822], ["Y", 0.9625, 0.2899, 0.3141], ["Zr", 0.0857, 0.6863, 0.2784], ["O", 0.5049, 0.805, 0.2963], ["O", 0.7166, 0.8635, 0.3619], ["O", 0.474, 0.0035, 0.3563], ["O", 0.1226, 0.2325, 0.347], ["Zr", 0.622, 0.1228, 0.8213], ["Zr", 0.8783, 0.4523, 0.565], ["O", 0.557, 0.6127, 0.4498], ["O", 0.8095, 0.4478, 0.4852], ["O", 0.6755, 0.4561, 0.6806], ["O", 0.6015, 0.2547, 0.878], ["O", 0.2969, 0.2801, 0.5666], ["O", 0.161, 0.3733, 0.7466], ["Zr", 0.6284, 0.2266, 0.3345], ["O", 0.1199, 0.0089, 0.529], ["O", 0.6611, 0.7237, 0.6716], ["O", 0.2191, 0.953, 0.2866], ["O", 0.3547, 0.2517, 0.8093], ["Y", 0.2709, 0.1513, 0.3478], ["Y", 0.4311, 0.6746, 0.6487], ["O", 0.4714, 0.7975, 0.7245], ["Zr", 0.4239, 0.9376, 0.2764], ["Y", 0.5136, 0.4034, 0.6103], ["O", 0.3545, 0.5265, 0.3601], ["O", 0.4848, 0.8272, 0.5815], ["O", 0.2547, 0.7462, 0.3405], ["Zr", 0.6878, 0.2775, 0.6876], ["O", 0.748, 0.0569, 0.7942], ["O", 0.5387, 0.4941, 0.8915], ["O", 0.6698, 0.1842, 0.4175], ["Y", 0.7953, 0.7604, 0.6009], ["Zr", 0.1049, 0.7642, 0.6642], ["O", 0.1049, 0.5102, 0.2826], ["O", 0.2037, 0.8885, 0.7309], ["O", 0.1689, 0.6548, 0.8086], ["Zr", 0.6489, 0.98, 0.402], ["Zr", 0.7629, 0.6731, 0.2465], ["O", 0.462, 0.8449, 0.4419], ["Y", 0.9537, 0.5203, 0.7901], ["Zr", 0.7346, 0.6209, 0.7344], ["Y", 0.9323, 0.5262, 0.4059], ["O", 0.614, 0.2473, 0.7671], ["Zr", 0.3098, 0.8005, 0.7643], ["Y", 0.3062, 0.1797, 0.4874], ["O", 0.7344, 0.52, 0.5754], ["O", 0.3438, 0.3164, 0.4159], ["O", 0.7496, 0.583, 0.4114], ["Y", 0.8363, 0.1463, 0.5996], ["Zr", 0.7252, 0.9259, 0.278], ["O", 0.4295, 0.0699, 0.5108], ["O", 0.7643, 0.5336, 0.8072], ["O", 0.0281, 0.3975, 0.3947], ["O", 0.9324, 0.6584, 0.2283], ["H", 0.6431, 0.0852, 0.2165], ["H", 0.3492, 0.4669, 0.205], ["H", 0.195, 0.9767, 0.252], ["H", 0.9602, 0.1094, 0.2208], ["H", 0.5469, 0.5832, 0.8994], ["H", 0.9165, 0.3183, 0.8795], ["H", 0.2602, 0.1943, 0.8244], ["H", 0.5763, 0.2368, 0.9158]]}, "definitions": "The barrier for holes is the channel's valence edge less the insulator's, and that for electrons is the insulator's conduction edge less the channel's. By our own rule, the glass's valence edge passes over one filled level for every 20 anions, which in oxides usually puts it 0.2 to 0.7 eV under the highest, and with nitrogen can put it further. Its conduction edge passes over up to as many empty levels that are spread over fewer than ten atoms.", "run_times": ["r²SCAN and HSE06 on the channel in our DFT code, 2 runs (3 to 12 atoms): 8 to 30 s each on 16 vCPUs (AMD EPYC, Intel Xeon).", "melt, quench and vibrations of the glass with PET-MAD, 6 runs (98 atoms): 1,517 to 1,562 s each on 4 vCPUs (AMD EPYC).", "r²SCAN relaxation of the glass in our DFT code, 6 runs (98 atoms): 111 to 409 s each on 16 vCPUs (AMD EPYC).", "levels of the glass in our DFT code, once with HSE06 and twice with dielectric-dependent PBE0, 6 runs (98 atoms): 197 to 481 s each on 16 vCPUs (AMD EPYC, Intel Xeon).", "melt and quench of the film with PET-MAD, 16 runs (124 atoms): 1,610 to 2,078 s each on 4 vCPUs (AMD EPYC).", "relaxation of the sheet on the film with PET-MAD and D3, 16 runs (160 atoms): 314 to 682 s each on 4 vCPUs (AMD EPYC, Intel Xeon).", "r²SCAN+rVV10 relaxation of the stack in our DFT code, 16 runs (160 atoms): 63 to 151 s each on 16 vCPUs (AMD EPYC, Intel Xeon)."]}